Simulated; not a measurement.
{"formula": "Na2GaRhO4", "space_group": "P2/m", "property": "orbital make-up of the electronic states", "method": {"name": "r²SCAN, with Löwdin's projections of the states", "program": "our DFT code", "known_error": "In our tests on 61 crystals, our DFT code and VASP agreed within 0.05 eV on a centre and 1 point on a share nine times in ten, but another choice of orbitals often changes a share by 10 to 60% of itself, and typically moves a centre by 0.1 eV, or by 0.3 for an early metal's d and 0.7 for a metal's p."}, "notes": ["Our DFT code projects the states on free atoms' orbitals, made orthogonal by Löwdin's method, and our own script averages over energy, so counts and shares are approximate.", "A shell's centre is the mean energy of the middle 80% of its filled states, over all its element's atoms, and its marks are the means around their 10% and 90% points. Its count includes its share of the bonds, so a formally empty shell has one too.", "What a shell has below the lowest energy that is counted, as in the 2s bands of N, O and F, is left out, so its count can be short.", "Energies are from the valence-band top, and states are counted down to −12 eV, or −17 for Ga 4s. A shell may have gaps between its marks, so its centre is a mean and needn't be a level. Weight in a distant band can pull a mark far out, and the centre too.", "The shares of the highest filled and the lowest empty state are means over any states that are degenerate with them. Those within 0.3 eV can differ, since a flatter band nearby can outweigh that state.", "The rest of the states lies in shells that aren't named, such as most elements' outer s, or in no orbital, as between the atoms. Most metals' empty p shells aren't projected on, so their neighbours' counts and shares take in part of that weight.", "The remaining notes are on the crystal's structure and ground state.", "In our tests on compounds of Rh, Ir, Pd, Pt or Au with oxygen or a halogen, the gap in r²SCAN was typically 30 to 50% narrower than HSE06's, which may itself be too wide."], "values": {"filled_shells": {"Ga 4s": {"electrons_per_atom": 0.6, "centre_eV": -6.5, "lower_mark_eV": -7.6, "upper_mark_eV": -1.8}, "Ga 4p": {"electrons_per_atom": 0.7, "centre_eV": -5.06, "lower_mark_eV": -6.2, "upper_mark_eV": -2.5}, "Rh 4d": {"electrons_per_atom": 7.4, "centre_eV": -2.17, "lower_mark_eV": -5.9, "upper_mark_eV": -0.3}, "O 2p": {"electrons_per_atom": 5.0, "centre_eV": -3.89, "lower_mark_eV": -6.2, "upper_mark_eV": -1.8}}, "shares_within_0.3_eV_of_the_valence_band_top_percent": {"Rh 4d": 72, "O 2p": 25, "Ga 4p": 1, "the rest": 1}, "shares_within_0.3_eV_of_the_conduction_band_bottom_percent": {"Rh 4d": 58, "O 2p": 20, "Ga 4p": 6, "the rest": 17}, "shares_of_the_highest_filled_state_percent": {"Rh 4d": 67, "O 2p": 30, "Ga 4p": 2, "the rest": 1}, "shares_of_the_lowest_empty_state_percent": {"Rh 4d": 59, "O 2p": 15, "Ga 4p": 7, "the rest": 20}}, "structure": {"cell": {"a": 5.274, "b": 3.042, "c": 5.51, "beta": 108.42}, "sites": [["Na", "1a", 0, 0, 0], ["Na", "1e", 0.5, 0.5, 0], ["Ga", "1f", 0, 0.5, 0.5], ["Rh", "1g", 0.5, 0, 0.5], ["O", "2m", 0.227, 0, 0.7015], ["O", "2n", 0.258, 0.5, 0.3018]], "relaxed_in": "r²SCAN", "starting_structure": "a calculated one from the Alexandria database"}, "ground_state": {"method": "r²SCAN", "program": "our DFT code", "energy_above_hull_meV_per_atom": 2, "magnetic_order": "none"}, "run_times": {"this_property": ["Our DFT code, r²SCAN single point with density of states (8 atoms, 200 k-points, 2,178-point k-mesh for the density of states): 10 s on 16 vCPUs (Intel Xeon)."]}}